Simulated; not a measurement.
{"formula": "K3PuO4", "space_group": "Cmmm", "property": "relaxed structure and formation energy", "method": {"name": "r²SCAN+U (U = 1 eV on Pu)", "program": "dft", "known_error": "On 18 oxides and halides of Np and Pu in our tests, each left out of the fit of its elements' energies, it missed measured formation enthalpies by 0.04 eV per atom on average, but, partly against estimated enthalpies, it put some halides 0.05 to 0.27 too low."}, "notes": ["A learned potential took the relaxation's first steps, and DFT finished it. No distortion of lower symmetry was looked for, except any that an order of spins or orbitals brings, so the crystal may be unstable against one.", "The values with spin–orbit coupling rest on a further run, with no atom moved and the spins started along c. All the others leave it out.", "The hull is built from a list of measured and predicted phases of these elements, in the same method. Most of those were relaxed by a learned potential and then loosely by DFT, which in a few left the potential's cell as it was.", "The energies of the metals with a U, and of O₂, F₂ and Cl₂, each have a shift that is fitted to measured formation enthalpies.", "The density takes Pu's mass number as 244.", "A label such as K1 counts that element's sites, in the structure's order.", "The formation energy is relative to bcc K, Pu's fitted energy and O₂'s fitted energy.", "The moments on plutonium are the spins alone, without the orbital moment, which opposes the spin and is usually as large or larger. The real moments on plutonium, and their order, may be quite different, or they may vanish.", "Plutonium has no stable isotope, so this crystal is radioactive.", "Its gap is called direct or indirect in the zone of the magnetic cell, which is twice as large as the crystal's primitive cell and folds its bands.", "The formation energy isn't corrected for spin–orbit coupling.", "In our tests on NpO₂ and PuO₂, the gap in r²SCAN+U was 0.9 to 1.4 eV too narrow (against the measured gaps in McCleskey et al., J. Appl. Phys. 113, 013515, 2013).", "r²SCAN+U can choose the wrong magnetic order, or give one to a crystal that really has none."], "caution": "Some of these results are doubtful; see the notes after them.", "values": {"formation_energy_eV_per_atom": -2.356, "energy_above_hull_meV_per_atom": 0, "band_gap_eV": 1.84, "gap_is_direct": false, "least_direct_gap_eV": 1.88, "density_g_per_cm3": 5.01, "volume_Å3_per_atom": 17.62, "magnetic_order": "antiferromagnetic", "kind_of_order_is_decided_in_this_method": true, "net_moment_μB_per_formula_unit": 0.0, "band_gap_with_spin_orbit_eV": 1.82, "dimensions_of_bonding": 3, "is_polar": false, "nearest_neighbours_Å": {"Pu–O": 1.96, "K–O": 2.66}, "neighbours": {"K1": "6 O (4 at 2.81 and 2 at 3.44 Å) [KO₆ octahedron, uneven bonds, angles 79 to 101°]", "K2": "6 O (4 at 2.66 and 2 at 2.72 Å)", "Pu": "6 O (2 at 1.96 and 4 at 2.33 Å, the nearest two 180° apart) [PuO₆ octahedron, uneven bonds, angles 80 to 100°]", "O1": "2 Pu at 2.33 Å (100° apart) and 4 K (2 at 2.72 and 2 at 2.81 Å)", "O2": "1 Pu at 1.96 Å and 5 K (4 at 2.66 and 1 at 3.44 Å)"}, "shortest_distances_of_other_pairs_Å": {"K–K": 3.56, "Pu–Pu": 3.56, "K–Pu": 3.66}, "lowest_mixture_of_other_formulas": [{"formula": "K5PuO6", "space_group": "C2/m", "share_of_atoms": 0.5, "formation_energy_eV_per_atom": -2.103, "structure_is_from": "Alexandria"}, {"formula": "K2PuO3", "space_group": "C2/c", "share_of_atoms": 0.5, "formation_energy_eV_per_atom": -2.594, "structure_is_by_analogy": true}], "energy_above_that_mixture_meV_per_atom": -7}, "structure": {"cell": {"a": 7.328, "b": 10.792, "c": 3.565}, "sites": [["K", "2a", 0, 0, 0], ["K", "4f", 0.25, 0.25, 0.5], ["Pu", "2b", 0.5, 0, 0], ["O", "4h", 0.2963, 0, 0.5], ["O", "4i", 0, 0.3186, 0]], "relaxed_in": "r²SCAN+U (U = 1 eV on Pu)", "before_relaxation": {"source": "a calculated one from the Open Quantum Materials Database", "space_group": "Cmmm", "cell": {"a": 7.306, "b": 10.825, "c": 3.563}, "sites": [["K", "2a", 0, 0, 0], ["K", "4f", 0.25, 0.25, 0.5], ["Pu", "2b", 0.5, 0, 0], ["O", "4h", 0.2918, 0, 0.5], ["O", "4i", 0, 0.3167, 0]]}}, "notes_on_the_results": {"notes": ["Through its 6 O, Pu shares edges with 2 Pu. That count leaves out K.", "Another structure of this formula, one from Alexandria in space group P2/c, lies 6 meV per atom above the crystal.", "The relaxed crystal is itself among the listed phases, one from OQMD.", "An order of the f orbitals strains the crystal by up to 0.2%, which is averaged out in the structure that is given.", "Occupations of the f shells' natural orbitals, out of 1 for each spin, with U = 1 eV on Pu: Pu, majority 0.99 × 2, 0.98, 0.55, 0.23, 0.22, 0.10 and minority 0.29, 0.16 × 2, 0.08, 0.06, 0.05, 0.00. These 5f orbitals are found without spin–orbit coupling, which would mix them, so the real states are combinations of them.", "The electrons with a U may settle in several states, and this is the lowest that a search found in this cell. The orbitals with a U have less symmetry than the starting structure, and the atoms were free to follow."]}, "run_times": {"relaxation_and_ground_state": ["The learned potential PET-OMat, first guess at the structure, which DFT may not use (8 atoms): 9 s on 4 vCPUs (Intel Xeon).", "r²SCAN+U single point, 18 runs: from 8 s (8 atoms, 48 k-points, light settings) to 98 s (8 atoms, 80 k-points, spin-polarised) on 4 vCPUs, summing to 9.6 min.", "r²SCAN+U single point, 2 runs (spin-polarised): 17 s (8 atoms, 80 k-points) and 30 s (16 atoms, 147 k-points) on 16 vCPUs (Intel Xeon).", "r²SCAN+U search for the lowest filling of the orbitals, 3 runs (spin-polarised, light settings): from 22 s (8 atoms, 16 k-points) to 38 s (16 atoms, 8 k-points) on 4 vCPUs, summing to 94 s.", "r²SCAN+U relaxation (8 atoms, 80 k-points, spin-polarised, 8 steps): 4.8 min on 4 vCPUs (Intel Xeon).", "r²SCAN+U relaxation, 5 runs (spin-polarised): from 17 s (8 atoms, 80 k-points, 2 steps) to 87 s (16 atoms, 147 k-points, 4 steps) on 16 vCPUs (Intel Xeon), summing to 3.8 min.", "r²SCAN+U single point with band energies, 2 runs (16 atoms, 147 k-points, spin-polarised): 48 s (bands at 40 k-points) and 65 s (bands at 87 k-points) on 16 vCPUs (Intel Xeon).", "r²SCAN+U single point with band energies (16 atoms, 24 k-points, bands at 12 k-points, spin-polarised): 90 s on 4 vCPUs (Intel Xeon).", "r²SCAN+U+SOC single point with band energies (16 atoms, 24 k-points, bands at 12 k-points): 53 s on 16 vCPUs (AMD EPYC).", "Together these used 3.1 vCPU-hours."]}}